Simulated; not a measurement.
{"material": "amorphous Si₀.₉Al₀.₁O₁.₉₅ on InAs", "family": "amorphous insulators on silicon, germanium and other cubic channels", "design": {"channel": "InAs", "host": "Si", "guest": "Al", "share": 0.1, "nitrogen": 0}, "what": "one cell of amorphous Si₀.₉Al₀.₁O₁.₉₅", "formula": "Al4O78Si36", "method": "Quenched from the melt with the learned potential PET-MAD, which also gave the vibrations, and relaxed with its cell in r²SCAN (our DFT code). The gap with vibrations is from one snapshot, so its difference from the gap at rest is noisy. A gap is at Γ. It passes over one filled level for every 20 anions, and up to as many empty ones that are spread over fewer than ten atoms. The optical permittivity is from r²SCAN in VASP.", "check_against_measurements": {"summary": "This method failed its check, against internal photoemission from one group on 12 channels and photoemission from seven groups on silicon. Between channels, a change in the insulator's conduction edge over the channel's valence edge was 0.68 eV off (root mean square), where 0.5 was allowed and predicting no change gives 0.70. A change of insulator was 0.69 eV off for electrons, against 0.64, and 0.87 for holes, against 0.92. Without silica, both were about twice as far off as predicting no change. Against internal photoemission, the conduction edges of insulators other than silica lay 0.5 eV too low on silicon, on average, and 0.5 eV too high on germanium. Barriers for holes were 0.7 eV too high on average, and Al₂O₃'s and HfO₂'s on silicon 0.9 to 2.3 eV too high. Nine of the alloy channels weren't compared, SiGe among them. The channel's gap, which the barrier for electrons subtracts, is unchecked, as are the density, the permittivity and the bonds.", "properties": {}}, "caveats": ["By our own rule, a cell is partly crystallised if its cations' strongest Bragg peak is over half a perfect crystal's. Glassy ones have 0.15 to 0.4 of it, and some lie between.", "The hybrid's gaps of these glasses can miss those of real films by about 2 eV either way. Silica's is 9.9 eV against a measured 8.9 (Afanas'ev and Stesmans, 2000)."], "quench_ps": 13.8, "partly_crystallised": false, "density_g_cm3": 2.254, "optical_permittivity_zz": 2.153, "gap_ev": {"r2scan": 5.466, "hse06": 6.598, "dielectric_dependent_pbe0": 9.6, "dielectric_dependent_pbe0_with_vibrations": 9.193}, "cations": {"Al": {"anions_around": 3.75, "median_bond_angstrom": 1.722}, "Si": {"anions_around": 4.0, "median_bond_angstrom": 1.621}}, "largest_force_left_ev_angstrom": 0.036, "structure_from_learned_potential": {"lattice_angstrom": [[12.012, 0.0, 0.0], [0.0, 12.012, 0.0], [0.0, 0.0, 12.012]], "sites_fractional": [["Si", 0.1718, 0.983, 0.3739], ["O", 0.6825, 0.7418, 0.7566], ["Si", 0.0012, 0.6047, 0.9839], ["O", 0.5071, 0.0587, 0.3982], ["O", 0.2799, 0.7654, 0.1807], ["O", 0.6605, 0.5686, 0.6123], ["O", 0.2598, 0.3948, 0.8756], ["Si", 0.1233, 0.3291, 0.1736], ["O", 0.5184, 0.2796, 0.7654], ["Al", 0.6368, 0.3911, 0.0381], ["O", 0.2717, 0.5652, 0.7127], ["O", 0.2433, 0.0674, 0.2952], ["O", 0.6123, 0.9449, 0.6996], ["O", 0.8535, 0.6536, 0.683], ["Si", 0.7693, 0.0609, 0.2459], ["O", 0.9382, 0.0992, 0.5124], ["O", 0.0778, 0.2585, 0.8787], ["O", 0.5296, 0.4856, 0.022], ["O", 0.2096, 0.7006, 0.555], ["O", 0.7726, 0.7131, 0.4117], ["O", 0.231, 0.8613, 0.3713], ["O", 0.1228, 0.5455, 0.9728], ["O", 0.9541, 0.7741, 0.3118], ["O", 0.8956, 0.5595, 0.3092], ["O", 0.8779, 0.349, 0.8843], ["Si", 0.0513, 0.8567, 0.9957], ["Si", 0.2011, 0.2802, 0.9208], ["O", 0.7721, 0.1109, 0.372], ["Si", 0.2453, 0.8623, 0.8387], ["Si", 0.9427, 0.5799, 0.6176], ["Si", 0.4795, 0.1842, 0.4376], ["O", 0.433, 0.4377, 0.2555], ["Si", 0.323, 0.0958, 0.8074], ["O", 0.4823, 0.873, 0.2817], ["O", 0.9613, 0.6338, 0.4949], ["O", 0.3306, 0.5586, 0.0247], ["Si", 0.5687, 0.9651, 0.3226], ["Si", 0.3444, 0.5043, 0.6153], ["O", 0.5447, 0.276, 0.3643], ["O", 0.6537, 0.1164, 0.8216], ["O", 0.1839, 0.7696, 0.76], ["Si", 0.2355, 0.6191, 0.4513], ["Si", 0.8682, 0.1804, 0.4356], ["O", 0.3741, 0.8275, 0.8495], ["Si", 0.8439, 0.327, 0.6358], ["O", 0.0317, 0.8716, 0.1279], ["O", 0.1977, 0.3507, 0.0528], ["O", 0.4344, 0.8783, 0.0552], ["Si", 0.4752, 0.8279, 0.9405], ["O", 0.3775, 0.379, 0.6364], ["Al", 0.4218, 0.8036, 0.1733], ["O", 0.6652, 0.9059, 0.3961], ["O", 0.1807, 0.8677, 0.9573], ["Al", 0.0416, 0.0382, 0.5824], ["Si", 0.6974, 0.8054, 0.476], ["Si", 0.4309, 0.2603, 0.6674], ["Si", 0.2432, 0.7475, 0.3037], ["Si", 0.1795, 0.6606, 0.6819], ["Si", 0.9495, 0.2499, 0.8311], ["O", 0.9418, 0.2348, 0.335], ["O", 0.5965, 0.3188, 0.1565], ["Si", 0.5744, 0.0084, 0.813], ["Si", 0.7282, 0.6191, 0.7191], ["Si", 0.2361, 0.4794, 0.9797], ["O", 0.3247, 0.1827, 0.7043], ["O", 0.3455, 0.2074, 0.422], ["O", 0.3448, 0.6624, 0.3692], ["O", 0.6415, 0.0253, 0.2229], ["O", 0.012, 0.734, 0.9608], ["O", 0.851, 0.9537, 0.2295], ["O", 0.4478, 0.0535, 0.8244], ["O", 0.9508, 0.5831, 0.1058], ["O", 0.4467, 0.5867, 0.5922], ["O", 0.5006, 0.2015, 0.5687], ["O", 0.1574, 0.0177, 0.5027], ["O", 0.9206, 0.5535, 0.893], ["O", 0.2001, 0.2802, 0.2685], ["O", 0.8688, 0.381, 0.1897], ["Si", 0.4966, 0.3183, 0.2427], ["O", 0.7684, 0.8514, 0.5814], ["O", 0.0616, 0.5954, 0.6809], ["Si", 0.6448, 0.2519, 0.8059], ["Si", 0.4638, 0.5946, 0.0414], ["O", 0.5797, 0.9054, 0.9019], ["O", 0.8187, 0.1604, 0.1658], ["O", 0.9005, 0.1267, 0.8534], ["O", 0.2432, 0.9891, 0.7875], ["O", 0.7304, 0.5199, 0.8101], ["O", 0.6588, 0.3071, 0.9235], ["O", 0.4711, 0.6531, 0.1706], ["O", 0.2658, 0.4994, 0.5004], ["O", 0.8907, 0.4543, 0.619], ["O", 0.7573, 0.4732, 0.0241], ["O", 0.8152, 0.9263, 0.7829], ["O", 0.9786, 0.9448, 0.9271], ["O", 0.8195, 0.2792, 0.5129], ["Si", 0.5635, 0.6143, 0.5292], ["Si", 0.9687, 0.8914, 0.246], ["O", 0.7341, 0.2985, 0.7111], ["O", 0.3991, 0.222, 0.2125], ["O", 0.1517, 0.6548, 0.3491], ["O", 0.0489, 0.971, 0.319], ["Si", 0.7212, 0.8639, 0.7076], ["O", 0.5836, 0.7479, 0.5207], ["Si", 0.8147, 0.4694, 0.9055], ["Si", 0.9078, 0.2528, 0.2051], ["Si", 0.9426, 0.4932, 0.2043], ["Al", 0.4595, 0.5712, 0.3007], ["O", 0.0127, 0.9967, 0.7137], ["O", 0.9506, 0.2656, 0.6964], ["O", 0.026, 0.2441, 0.1355], ["O", 0.2759, 0.1705, 0.9144], ["Si", 0.8973, 0.6727, 0.3817], ["O", 0.5573, 0.5667, 0.4049], ["O", 0.5015, 0.6953, 0.9599], ["Si", 0.9248, 0.9981, 0.8159], ["Si", 0.2976, 0.1914, 0.297], ["O", 0.0724, 0.4463, 0.213]]}, "structure_after_r2scan": {"lattice_angstrom": [[12.082, -0.182, 0.201], [-0.182, 11.769, -0.078], [0.201, -0.078, 12.272]], "sites_fractional": [["Si", 0.1691, 0.9841, 0.3706], ["O", 0.6781, 0.7406, 0.7522], ["Si", 0.0042, 0.6045, 0.9843], ["O", 0.5013, 0.0576, 0.3994], ["O", 0.2765, 0.755, 0.1869], ["O", 0.6567, 0.5613, 0.6147], ["O", 0.2614, 0.399, 0.8755], ["Si", 0.1259, 0.3257, 0.1724], ["O", 0.5221, 0.2789, 0.7572], ["Al", 0.6387, 0.3948, 0.0357], ["O", 0.2624, 0.5608, 0.7124], ["O", 0.2484, 0.066, 0.2938], ["O", 0.6093, 0.9445, 0.7059], ["O", 0.85, 0.6596, 0.6743], ["Si", 0.7679, 0.0531, 0.2531], ["O", 0.9354, 0.0928, 0.508], ["O", 0.0756, 0.2643, 0.8713], ["O", 0.5313, 0.4868, 0.0279], ["O", 0.218, 0.7012, 0.5591], ["O", 0.7795, 0.7211, 0.4113], ["O", 0.2196, 0.8576, 0.37], ["O", 0.1278, 0.5527, 0.9698], ["O", 0.9659, 0.7723, 0.3055], ["O", 0.8983, 0.5584, 0.3082], ["O", 0.8744, 0.3487, 0.8791], ["Si", 0.0469, 0.8651, 0.9938], ["Si", 0.197, 0.2821, 0.9153], ["O", 0.7693, 0.107, 0.3759], ["Si", 0.2444, 0.8601, 0.843], ["Si", 0.9412, 0.5862, 0.6107], ["Si", 0.4784, 0.1882, 0.4322], ["O", 0.4411, 0.4372, 0.2574], ["Si", 0.3237, 0.0945, 0.8059], ["O", 0.4763, 0.8674, 0.2864], ["O", 0.9612, 0.6404, 0.4904], ["O", 0.331, 0.5543, 0.0344], ["Si", 0.5638, 0.961, 0.3279], ["Si", 0.3418, 0.5029, 0.619], ["O", 0.5511, 0.2756, 0.357], ["O", 0.6527, 0.1195, 0.8243], ["O", 0.1828, 0.7655, 0.7661], ["Si", 0.2422, 0.6155, 0.4576], ["Si", 0.8679, 0.1759, 0.4362], ["O", 0.3697, 0.8238, 0.8606], ["Si", 0.8468, 0.3267, 0.6342], ["O", 0.025, 0.8883, 0.1224], ["O", 0.1919, 0.3506, 0.0477], ["O", 0.4277, 0.8807, 0.0625], ["Si", 0.4683, 0.8293, 0.9486], ["O", 0.3773, 0.3785, 0.6423], ["Al", 0.4169, 0.8025, 0.177], ["O", 0.6569, 0.9035, 0.3996], ["O", 0.1774, 0.8752, 0.9585], ["Al", 0.0376, 0.0389, 0.5774], ["Si", 0.6997, 0.809, 0.4779], ["Si", 0.4344, 0.2605, 0.6642], ["Si", 0.2402, 0.7396, 0.3089], ["Si", 0.178, 0.6601, 0.6818], ["Si", 0.9491, 0.2528, 0.8246], ["O", 0.9413, 0.2338, 0.3359], ["O", 0.6049, 0.3203, 0.153], ["Si", 0.5708, 0.0096, 0.8178], ["Si", 0.7266, 0.6177, 0.7157], ["Si", 0.2356, 0.4817, 0.9806], ["O", 0.3303, 0.1768, 0.7021], ["O", 0.3474, 0.2155, 0.4143], ["O", 0.3473, 0.6637, 0.3723], ["O", 0.6408, 0.0186, 0.229], ["O", 0.0086, 0.7373, 0.9675], ["O", 0.8474, 0.9443, 0.2409], ["O", 0.4457, 0.0554, 0.8294], ["O", 0.9565, 0.5766, 0.1048], ["O", 0.4448, 0.5897, 0.5985], ["O", 0.4993, 0.2089, 0.5596], ["O", 0.1532, 0.0217, 0.4967], ["O", 0.9276, 0.5542, 0.8916], ["O", 0.2085, 0.281, 0.2582], ["O", 0.872, 0.3754, 0.1886], ["Si", 0.505, 0.3181, 0.2398], ["O", 0.7665, 0.8621, 0.5804], ["O", 0.0568, 0.6006, 0.6731], ["Si", 0.6441, 0.2556, 0.8029], ["Si", 0.463, 0.5939, 0.0495], ["O", 0.5734, 0.9087, 0.9069], ["O", 0.821, 0.1512, 0.172], ["O", 0.8996, 0.127, 0.8481], ["O", 0.246, 0.9835, 0.7842], ["O", 0.7368, 0.5225, 0.8082], ["O", 0.6522, 0.3174, 0.9163], ["O", 0.4707, 0.6537, 0.1759], ["O", 0.2702, 0.4944, 0.5049], ["O", 0.891, 0.4569, 0.6135], ["O", 0.7605, 0.4779, 0.0199], ["O", 0.8132, 0.9245, 0.7814], ["O", 0.9783, 0.9456, 0.9182], ["O", 0.8223, 0.2753, 0.5152], ["Si", 0.5635, 0.6107, 0.5349], ["Si", 0.97, 0.8946, 0.2442], ["O", 0.7368, 0.2992, 0.71], ["O", 0.4078, 0.2187, 0.2095], ["O", 0.1556, 0.6401, 0.3609], ["O", 0.049, 0.978, 0.3149], ["Si", 0.7184, 0.8661, 0.7062], ["O", 0.5897, 0.7458, 0.5289], ["Si", 0.8166, 0.4724, 0.9015], ["Si", 0.9102, 0.2469, 0.2088], ["Si", 0.9472, 0.4904, 0.2045], ["Al", 0.4633, 0.5733, 0.3057], ["O", 0.0113, 0.9978, 0.7072], ["O", 0.9523, 0.2689, 0.6925], ["O", 0.0291, 0.235, 0.1404], ["O", 0.2688, 0.1707, 0.908], ["Si", 0.9015, 0.6751, 0.3793], ["O", 0.554, 0.5659, 0.4113], ["O", 0.4976, 0.6966, 0.9677], ["Si", 0.9248, 0.9967, 0.811], ["Si", 0.3029, 0.1934, 0.2922], ["O", 0.0752, 0.4442, 0.2136]]}, "run_times": ["r²SCAN and HSE06 on the channel's crystal in our DFT code (8 atoms): 52 s on 16 vCPUs (AMD EPYC).", "melt, quench and vibrations of the glass with PET-MAD, 6 runs (118 atoms): 2,426 to 2,746 s each on 4 vCPUs (AMD EPYC).", "r²SCAN relaxation of the glass in our DFT code, 6 runs (118 atoms): 82 to 181 s each on 16 vCPUs (AMD EPYC, Intel Xeon).", "levels of the glass in our DFT code, once with HSE06 and twice with dielectric-dependent PBE0, 6 runs (118 atoms): 219 to 574 s each on 16 vCPUs (AMD EPYC, Intel Xeon).", "melt and quench of the insulator on the channel with PET-MAD, 10 runs (274 atoms): 882 to 1,905 s each on 16 vCPUs (AMD EPYC, Intel Xeon).", "r²SCAN relaxation of the stack in our DFT code, 10 runs (274 atoms): 274 to 834 s each on 16 vCPUs (AMD EPYC, Intel Xeon)."]}